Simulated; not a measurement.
{"formula": "Y2RuSnSi", "space_group": "C2/m", "property": "relaxed structure and formation energy", "method": {"name": "r²SCAN", "program": "dft", "known_error": "On alloys and other crystals with few anions or none in our tests, it missed measured formation enthalpies by 0.05 eV per atom and volumes by 1.5% on average. Its competing phases and elements may have used any of our builds. Put on one zero, their energies agreed within 0.13 meV per atom in nine of ten, but about one magnetic run in fifty ended in another state."}, "notes": ["A learned potential took the relaxation's first steps, and DFT finished it. No distortion of lower symmetry was looked for, except any that an order of spins or orbitals brings, so the crystal may be unstable against one.", "The values with spin–orbit coupling rest on a further run, with no atom moved. All the others leave it out.", "The hull is built from a list of measured and predicted phases of these elements, in the same method. Most of those were relaxed by a learned potential and then loosely by DFT, which in a few left the potential's cell as it was.", "In our tests the cohesive energies of 22 transition metals missed by 0.4 eV per atom on average, and a compound carries its elements' errors in proportion.", "The states at the Fermi level are averaged over about 0.1 eV.", "A label such as Y1 counts that element's sites, in the structure's order.", "Our list of phases has no other structure of this formula, so none was compared.", "r²SCAN puts grey tin, the reference for Sn, about 0.1 eV per atom too far below white tin, the metal (against the real difference in Mehl et al., arXiv:2010.07168). So a metal's formation energy can be about 0.1 eV too high for each Sn atom, as our fit to measured intermetallics also finds, with a wide scatter. That changes its energy above the hull only where elemental Sn is a competing phase."], "structure": {"cell": {"a": 10.949, "b": 4.286, "c": 10.606, "beta": 118.43}, "sites": [["Y", "4i", 0.0011, 0, 0.1579], ["Y", "4i", 0.1889, 0, 0.6252], ["Ru", "4i", 0.2642, 0, 0.1156], ["Sn", "4i", 0.4799, 0, 0.6284], ["Si", "4i", 0.346, 0, 0.9375]], "relaxed_in": "r²SCAN", "before_relaxation": {"source": "a calculated one from the Open Quantum Materials Database", "space_group": "C2/m", "cell": {"a": 10.978, "b": 4.291, "c": 10.632, "beta": 118.51}, "sites": [["Y", "4i", 0.0032, 0, 0.1594], ["Y", "4i", 0.1898, 0, 0.6255], ["Ru", "4i", 0.2648, 0, 0.1164], ["Sn", "4i", 0.4796, 0, 0.6281], ["Si", "4i", 0.3489, 0, 0.9382]]}}, "values": {"formation_energy_eV_per_atom": -0.869, "energy_above_hull_meV_per_atom": 54, "cohesive_energy_eV_per_atom": 5.36, "band_gap_eV": 0.0, "states_at_fermi_level_per_eV_per_atom": 0.51, "unenhanced_sommerfeld_coefficient_mJ_per_K2_per_mol_of_atoms": 1.21, "density_g_per_cm3": 6.46, "volume_Å3_per_atom": 21.88, "magnetic_order": "none", "formation_energy_with_spin_orbit_eV_per_atom": -0.87, "band_gap_with_spin_orbit_eV": 0.0, "states_at_fermi_level_with_spin_orbit_per_eV_per_atom": 0.52, "dimensions_of_bonding": 3, "is_polar": false, "nearest_neighbours_Å": {"Ru–Si": 2.39, "Ru–Sn": 2.82, "Y–Si": 2.92, "Y–Ru": 2.97}, "neighbours": {"Y1": "4 Ru (1 at 2.97, 1 at 3.12 and 2 at 3.23 Å), 5 Si (2 at 3.03, 2 at 3.17 and 1 at 3.44 Å), 2 Sn at 3.05 Å and 4 Y (1 at 3.34, 2 at 3.74 and 1 at 3.77 Å)", "Y2": "1 Si at 2.92 Å, 5 Sn (2 at 3.15, 1 at 3.17 and 2 at 3.24 Å), 2 Ru at 3.33 Å and 4 Y (1 at 3.70, 2 at 3.74 and 1 at 3.77 Å)", "Ru": "3 Si (2 at 2.39 and 1 at 2.44 Å), 1 Sn at 2.82 Å, 6 Y at 2.97 to 3.33 Å and 2 Ru at 3.16 Å", "Sn": "1 Ru at 2.82 Å, 1 Sn at 2.96 Å and 7 Y at 3.05 to 3.24 Å", "Si": "3 Ru (2 at 2.39 and 1 at 2.44 Å), 5 Y (1 at 2.92, 2 at 3.03 and 2 at 3.17 Å) and 1 Si at 2.98 Å [1 more Y at 3.44 Å]"}, "lowest_mixture_of_other_formulas": [{"formula": "YRu2Si2", "space_group": "I4/mmm", "share_of_atoms": 0.5, "formation_energy_eV_per_atom": -0.97, "structure_is_from": "the Materials Project"}, {"formula": "Y5Sn3", "space_group": "P6_3/mcm", "share_of_atoms": 0.267, "formation_energy_eV_per_atom": -0.866, "structure_is_from": "the Materials Project"}, {"formula": "Y4Sn3", "space_group": "I-43d", "share_of_atoms": 0.233, "formation_energy_eV_per_atom": -0.887, "structure_is_by_analogy": true}], "energy_above_that_mixture_meV_per_atom": 54}, "notes_on_the_results": {"notes": ["The formation energy is relative to hcp Y (ferromagnetic in r²SCAN, unlike the real metal; the moments lower that metal by about 40 meV per Y atom), hcp Ru, grey Sn and diamond Si.", "No lower state came from starting with parallel or opposed spins. The first, coarse run had moments, which died in the relaxation."]}, "run_times": {"relaxation_and_ground_state": ["The learned potential PET-MAD, first guess at the structure, which DFT may not use (10 atoms): 11 s on 4 vCPUs (AMD EPYC).", "r²SCAN single point, 4 runs (10 atoms): from 11 s (162 k-points, light settings) to 20 s (48 k-points, spin-polarised) on 4 vCPUs (AMD EPYC), summing to 58 s.", "r²SCAN single point, 9 runs: from 10 s (10 atoms, 192 k-points, spin-polarised, light settings) to 27 s (20 atoms, 96 k-points, spin-polarised, light settings) on 16 vCPUs, summing to 2.5 min.", "r²SCAN relaxation, 2 runs (10 atoms, 200 k-points, spin-polarised): 27 s (5 steps) and 36 s (6 steps) on 16 vCPUs (AMD EPYC).", "r²SCAN single point with band energies (10 atoms, 240 k-points, bands at 283 k-points): 15 s on 16 vCPUs (AMD EPYC).", "r²SCAN single point with density of states (10 atoms, 100 k-points, 800-point k-mesh for the density of states): 11 s on 16 vCPUs (AMD EPYC).", "r²SCAN+SOC single point with density of states (10 atoms, 100 k-points, 800-point k-mesh for the density of states): 40 s on 16 vCPUs (AMD EPYC).", "Together these used 80 vCPU-minutes."]}}